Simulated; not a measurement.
{"formula": "YSbO4", "space_group": "P-1", "property": "effective masses", "method": {"name": "r²SCAN without spin–orbit coupling or phonons, as the bare bands' conductivity masses, averaged over each edge's carriers at 300 K", "program": "The DFT code and BoltzTraP2 26.3.1", "known_error": "We have no test on bands as narrow as its holes', whose masses depend strongly on the functional, and whose real carriers often hop as small polarons, while in our tests the electrons' masses of 12 semiconductors were 8% off HSE06's."}, "notes": ["A carrier's mass is the harmonic mean over directions.", "The distance to the next band is the least at one k-point, among the states within 0.1 eV of the edge.", "Coordinates of k are in the reciprocal axes of the conventional cell.", "The remaining notes are on the crystal's structure and ground state.", "The gap in r²SCAN is typically 20 to 30% too narrow, by our tests."], "values": {"electron_mass_mₑ": 0.56, "electron_masses_by_direction_mₑ": {"at 2° from the normal to the bc plane": 0.49, "at 3° from the normal to the ac plane": 0.56, "at 3° from c": 0.66}, "electron_density_of_states_mass_mₑ": 0.54, "effective_density_of_conduction_states_at_300_K_per_cm3": 1e+19, "conduction_bottom_at": "Γ", "distance_to_the_next_conduction_band_eV": 1.55, "hole_mass_mₑ": 12, "hole_masses_by_direction_mₑ": {"at 16° from [01−1]": 7.3, "at 20° from a": 13, "at 13° from [1−1−1]": 23}, "hole_density_of_states_mass_mₑ": 13, "effective_density_of_valence_states_at_300_K_per_cm3": 1.1e+21, "valence_top_at": "near k = (0, 0.5, 0.25)", "distance_to_the_next_valence_band_eV": 0.08}, "structure": {"cell": {"a": 5.35, "b": 7.482, "c": 7.589, "alpha": 81.04, "beta": 88.25, "gamma": 89.72}, "sites": [["Y", "2i", 0.2149, 0.3926, 0.3435], ["Y", "2i", 0.2655, 0.8885, 0.3651], ["Sb", "2i", 0.2379, 0.3047, 0.8364], ["Sb", "2i", 0.2749, 0.8072, 0.8364], ["O", "2i", 0.0078, 0.8807, 0.6703], ["O", "2i", 0.0382, 0.3261, 0.6152], ["O", "2i", 0.0876, 0.8082, 0.0641], ["O", "2i", 0.1304, 0.5605, 0.8316], ["O", "2i", 0.3862, 0.0596, 0.8284], ["O", "2i", 0.4028, 0.3044, 0.0668], ["O", "2i", 0.4722, 0.6225, 0.3153], ["O", "2i", 0.4901, 0.8241, 0.613]], "relaxed_in": "r²SCAN", "starting_structure": "a calculated one from the Materials Project"}, "ground_state": {"method": "r²SCAN", "program": "dft", "energy_above_hull_meV_per_atom": 0, "magnetic_order": "none"}, "run_times": {"this_property": ["r²SCAN single point with band energies, 5 runs (24 atoms, 36 k-points): from 16 s (bands at 98 k-points) to 28 s (bands at 320 k-points) on 16 vCPUs (AMD EPYC), summing to 1.8 min.", "r²SCAN single point with band energies (24 atoms, 36 k-points, bands at 1 k-point): 14 s on 4 vCPUs (AMD EPYC).", "BoltzTraP2, band interpolation and Boltzmann transport (24 atoms, 8 bands, 590 irreducible k-points): 8 s on 4 vCPUs (AMD EPYC).", "Together these used 30 vCPU-minutes."]}}